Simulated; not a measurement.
{"formula": "Ba7SrPd3", "space_group": "Cm", "property": "surface energy and work function", "of": {"face": "(1 1 0)", "terminations": ["BaSr, with 2 Ba at 0.43 Å beneath it as cut", "Pd, with 2 Ba at 1.52 Å beneath it as cut"]}, "method": {"name": "r²SCAN+rVV10 on a slab", "program": "dft", "known_error": "In our r²SCAN tests, work functions were 0.2 eV too low on average and up to 0.7 (37 faces of 16 crystals), and five elements' mean surface energies within 21% of measurement; compounds' are untested."}, "notes": ["The surface stress is rough: in our test on one face of a metal, it went from 0.8 to 1.9 N/m with the mesh and the thickness.", "Layers, chains or molecules can stay where the learned potential left them, with forces under the limit, so the outer atoms' moves are unsure.", "The cut breaks 2.6 Ba–Pd (3.10 to 3.12 Å) and 1.3 Sr–Pd (3.09 Å) bonds per nm², for the two new faces together.", "The slab's two sides differ, so its energy and stress are their means, and any pair of numbers is in the order of the terminations.", "The slab is bare and stoichiometric. A learned potential (PET-OMat) chose its cut and starting positions, from which r²SCAN+rVV10 relaxed it, with its middle held. A reconstruction may have been missed, and no other thickness was tried."], "structure": {"cell": {"a": 14.95, "b": 9.043, "c": 10.782, "beta": 133.63}, "sites": [["Ba", "2a", 0, 0, 0], ["Ba", "2a", 0.0715, 0, 0.6712], ["Ba", "2a", 0.5012, 0, 0.994], ["Ba", "4b", 0.253, 0.2445, 0.5054], ["Ba", "4b", 0.3178, 0.2429, 0.1626], ["Sr", "2a", 0.5618, 0, 0.6641], ["Pd", "2a", 0.2848, 0, 0.334], ["Pd", "4b", 0.0355, 0.2501, 0.8324]], "relaxed_in": "r²SCAN+rVV10", "starting_structure": "a calculated one from the Alexandria database", "slab": {"atoms": 22, "thickness_A": 13.9, "surface_cell": {"a": 8.74, "b": 9.02, "gamma": 74.8}}}, "values": {"mean_surface_energy_J_per_m2": 0.48, "work_function_eV": [2.49, 2.91], "mean_tensile_surface_stress_averaged_over_directions_N_per_m": 0.0, "outer_atoms_move_out_from_slab_middle_A": [{"Ba": -0.02, "Sr": -0.16}, {"Pd": -0.32}]}, "ground_state": {"method": "r²SCAN+rVV10", "program": "dft", "energy_above_hull_meV_per_atom": 8, "magnetic_order": "none"}, "notes_on_the_results": {"notes": ["Another cut of this face gives 0.48 J/m², as the mean of its two sides."]}, "run_times": {"this_property": ["The learned potential PET-OMat, first guess at the structure, which DFT may not use (11 atoms): 10 s on 4 vCPUs (AMD EPYC).", "The learned potential PET-OMat, screening and relaxations of candidate slabs, 3 runs (at most 112 atoms): from 54 s (1 face) to 1.9 min (14 faces) on 16 vCPUs, summing to 4.0 min.", "r²SCAN+rVV10 relaxation in a fixed cell, 5 runs (22 atoms, cell with vacuum): from 58 s (16 k-points, 4 steps) to 2.3 min (20 k-points, 5 steps) on 16 vCPUs (Intel Xeon), summing to 9.1 min.", "r²SCAN+rVV10 single point, 8 runs: from 24 s (11 atoms, 324 k-points) to 2.4 min (11 atoms, 420 k-points) on 16 vCPUs, summing to 12 min.", "Together these used 6.6 vCPU-hours.", "These runs were for 5 cuts of its faces together."]}}